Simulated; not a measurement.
{"formula": "Ba2ScIrO6", "space_group": "Fm-3m", "property": "lattice thermal conductivity", "of": {"temperature_K": 300}, "method": {"name": "the phonons' Boltzmann equation with three-phonon, four-phonon and isotope scattering but none by electrons or spins, and wave-like tunnelling between branches, on forces from r²SCAN", "program": "The DFT code, phono3py 4.13 and FourPhonon 1.3, with our own scripts for the force constants", "known_error": "In our test on six metals, against the lattice's part in published calculations that have the electrons' scattering, three came within 15% and three were about 2 to 4 times too high, and four carbides and nitrides that we checked for their high values were 4 to 9 times too high."}, "notes": ["The crystal is taken as perfectly ordered, and any mixing of its elements on one kind of site, as in a solid solution, would usually lower the conductivity, and greatly if their masses differ widely.", "The conductivity is a mean over directions, for the perfect lattice as it is at 0 K, whether or not that survives to this temperature.", "The force constants were fitted to the forces in 26 randomly displaced supercells, without the long-range forces of Born charges, which need a gap.", "In r²SCAN the crystal has no gap, or one of under 0.1 eV. Heat that electrons carry, which is most of a good metal's, is left out, and so is their scattering of phonons. In our test, InAs, InSb and black phosphorus, whose calculated gaps are under 0.1 eV, came within 13% of their measured conductivities. Cu, TiC and θ-TaN came within 15% of the lattice's part in published calculations that have that scattering, but W was 4 times as high. Al was about 2 to 3.5 times as high as published even without it. TiN, HfN, TaC and NbC, which were checked for their high values, were 4 to 9 times as high as published lattice parts.", "The strongest bonds set the cubic forces' share, which says little of a loosely held atom.", "The carriers' medians are weighted by the heat that each mode carries, and that of the free path needn't be the product of the other two. These medians follow whichever modes still carry the heat, so more scattering can raise them.", "Branches are counted from the lowest at each wavevector.", "The phonons' mesh has 729 wavevectors, and a listed mode's share of the heat is that of all its equivalent wavevectors together. The modes nearest Γ also stand for the longer waves that the mesh misses, so their shares, and those of the lowest frequencies, depend on the mesh.", "Tunnelling between branches is in the conductivity, and is left out of the shares of the heat and of the medians.", "The heat capacity and the diffusivity too are the vibrations' alone.", "The supercells' electrons are smeared by 0.2 eV, which weakens any anomaly that comes from the Fermi surface.", "Wavevectors q are in the reciprocal axes of the conventional cell.", "The values leave out spin–orbit coupling.", "The remaining notes are on the crystal's structure and ground state.", "Without a U, r²SCAN can turn an insulating oxide or halide with moments into a metal.", "The magnetic orders were compared without spin–orbit coupling, which is strong on Ir, and can change which is lowest.", "r²SCAN can give a metal moments that are too large, or that the real one lacks, and can choose the wrong order."], "caution": "Some of these results are doubtful; see the notes after them.", "structure": {"cell": {"a": 8.145}, "sites": [["Ba", "8c", 0.25, 0.25, 0.25], ["Sc", "4a", 0, 0, 0], ["Ir", "4b", 0.5, 0.5, 0.5], ["O", "24e", 0.2577, 0, 0]], "relaxed_in": "r²SCAN", "starting_structure": "a guess, made by putting other elements into a known structure and scaling its cell"}, "values": {"conductivity_W_per_m_K": 9.0, "isotopically_pure_conductivity_W_per_m_K": 9.1, "conductivity_in_100_nm_grains_W_per_m_K": 5.5, "frequency_below_which_heat_is_carried_in_100_nm_grains_cm-1": {"50%": 85, "90%": 259}, "percent_of_heat_by_the_lowest_three_branches_in_100_nm_grains": 61, "lattice_thermal_diffusivity_mm2_per_s": 3.6, "isochoric_heat_capacity_MJ_per_m3_K": 2.52, "heat_carriers": {"median_free_path_nm": 54, "median_speed_km_per_s": 3.0, "median_lifetime_ps": 18, "percent_of_heat_capacity_that_carries_half_the_heat": 0.87}, "frequency_below_which_heat_is_carried_cm-1": {"50%": 72, "90%": 195}, "percent_of_heat_by_frequency_cm-1": {"0 to 50": 31, "50 to 100": 43, "100 to 150": 11, "150 to 200": 6, "200 to 250": 3, "250 to 300": 1, "300 to 350": 2, "over 350": 4}, "percent_of_heat_by_branch": {"1": 24, "2": 25, "3": 26, "4": 1, "5": 0, "6": 1, "7 to 30": 23}, "modes_that_carry_the_most_heat": [{"branch": 3, "at": "q = (1/9, 1/9, 1/9)", "equivalent_wavevectors": 8, "frequency_cm-1": 47, "speed_km_per_s": 5.7, "lifetime_ps": 39, "percent_of_heat": 8.7}, {"branch": 1, "at": "q = (1/9, 1/9, 1/9)", "equivalent_wavevectors": 8, "frequency_cm-1": 28, "speed_km_per_s": 3.4, "lifetime_ps": 70, "percent_of_heat": 5.7}, {"branch": 2, "at": "q = (1/9, 1/9, 1/9)", "equivalent_wavevectors": 8, "frequency_cm-1": 28, "speed_km_per_s": 3.4, "lifetime_ps": 70, "percent_of_heat": 5.7}, {"branch": 3, "at": "q = (1/3, 1/9, 1/9)", "equivalent_wavevectors": 24, "frequency_cm-1": 83, "speed_km_per_s": 4.1, "lifetime_ps": 20, "percent_of_heat": 5.1}, {"branch": 3, "at": "q = (2/9, 2/9, 0)", "equivalent_wavevectors": 12, "frequency_cm-1": 73, "speed_km_per_s": 4.8, "lifetime_ps": 23, "percent_of_heat": 4.2}, {"branch": 3, "at": "q = (2/9, 0, 0)", "equivalent_wavevectors": 6, "frequency_cm-1": 54, "speed_km_per_s": 5.3, "lifetime_ps": 28, "percent_of_heat": 4.0}, {"branch": 1, "at": "q = (2/9, 0, 0)", "equivalent_wavevectors": 6, "frequency_cm-1": 31, "speed_km_per_s": 3.3, "lifetime_ps": 61, "percent_of_heat": 3.2}, {"branch": 2, "at": "q = (2/9, 0, 0)", "equivalent_wavevectors": 6, "frequency_cm-1": 31, "speed_km_per_s": 3.3, "lifetime_ps": 61, "percent_of_heat": 3.2}], "heat_capacity_weighted_anharmonic_linewidth_percent_of_frequency": 1.8, "cubic_forces_at_classical_thermal_displacements_percent_of_harmonic": 14, "four_phonon_percent_of_heat_carrying_phonons_scattering": 6, "tunnelling_percent_of_conductivity": 3}, "ground_state": {"method": "r²SCAN", "program": "dft", "energy_above_hull_meV_per_atom": 0, "magnetic_order": "ferromagnetic"}, "notes_on_the_results": {"notes": ["Its phonons live so long that scattering by electrons, which is left out, may well dominate. So the conductivity may be several times too high, and fall too fast with temperature.", "The forces are those of the ferromagnetic state that was calculated, at 0 K. Its spins then have less symmetry than the crystal, so the fit averages the force constants over their domains, and misses the harmonic forces by 1.7%. Heat that the spins carry is left out, and so is their scattering of phonons. That scattering would lower the lattice's part, above all where the spins are disordered.", "The conductivity would be 7% higher without four-phonon scattering, and unchanged in the relaxation-time approximation.", "Our own correction for the longest sound waves, which phono3py's mesh samples poorly, gives 15% of the conductivity.", "The grains' walls are taken to scatter every phonon. The conductivity in grains includes 0.25 W/(m K) of tunnelling, which was calculated again with the walls' scattering added to the modes' widths.", "By the fitted force constants, the lowest optical mode at Γ is 121 cm⁻¹, with 100% of its kinetic energy on Ba; and the lowest mode of the waves that double the cell, at X, is 95 cm⁻¹, moving the atoms mostly along the wavevector, with 100% of its kinetic energy on Ba. A mode can be low because its atoms are heavy, so these shares needn't show which atom is held most loosely.", "A separate calculation of its harmonic spectrum, by frozen waves, found no imaginary mode at its own wavevectors.", "The remaining notes are on the crystal's structure and ground state.", "The crystal's relaxation began in space group P2_1/c with 20 atoms in the primitive cell, and ended within 0.03 Å of the higher symmetry of space group Fm-3m.", "The Ir ions lie on a symmetry axis and, by a rough count from the net moment, may have their d level partly filled. Uniform strains that split it led to no clearly lower state, but no run started from a Jahn–Teller distortion that alternates from ion to ion. So r²SCAN could have missed a gap that needs such a distortion, or an order of the orbitals or charges.", "By the formula's charges, its Ir has four 5d electrons, and in an octahedron spin–orbit coupling usually leaves such an ion with no moment (J = 0). So the real crystal may well have no moments on Ir, and no order of them. In our tests K₂OsBr₆ and Ba₂YIrO₆ kept their moments even with the coupling, though both are really non-magnetic (Warzanowski et al., doi:10.1103/PhysRevB.108.125120, 2023; and Hammerath et al., arXiv:1707.06027, 2017)."]}, "run_times": {"this_property": ["Drawing of randomly displaced supercells: 1 s on 4 vCPUs (Intel Xeon).", "r²SCAN single point, 30 runs (spin-polarised): from 61 s (60 atoms, 3×3×3 k-mesh) to 6.0 min (100 atoms, 36 k-points) on 16 vCPUs, summing to 84 min.", "phono3py and FourPhonon, phonon Boltzmann transport with three-phonon scattering and randomly sampled four-phonon processes, after a fit of force constants to given forces (10 atoms, 729 three-phonon q-points): 39 s on 16 vCPUs (Intel Xeon).", "Together these used 23 vCPU-hours."]}}